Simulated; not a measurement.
{"formula": "KLaZnS3", "space_group": "Pnma", "property": "band gap", "method": {"name": "HSE06, without phonons or spin–orbit coupling, but for the values that name the coupling", "program": "dft", "known_error": "In our tests on 150 semiconductors to which it gave 1 to 4 eV, HSE06 missed the measured gap by 0.3 eV on average, and was up to about 1 eV too narrow in ionic ones."}, "values": {"band_gap_eV": 3.35, "gap_type": "direct", "valence_top_at": "Γ", "conduction_bottom_at": "Γ", "least_direct_gap_eV": 3.35, "band_gap_with_spin_orbit_eV": 3.35}, "structure": {"cell": {"a": 11.416, "b": 4.207, "c": 12.152}, "sites": [["K", "4c", 0.1655, 0.25, 0.0076], ["La", "4c", 0.0199, 0.25, 0.6733], ["Zn", "4c", 0.2465, 0.25, 0.2955], ["S", "4c", 0.1127, 0.25, 0.4403], ["S", "4c", 0.2855, 0.25, 0.7026], ["S", "4c", 0.4435, 0.25, 0.333]], "relaxed_in": "r²SCAN", "starting_structure": "a calculated one from the Open Quantum Materials Database"}, "ground_state": {"method": "r²SCAN", "program": "dft", "energy_above_hull_meV_per_atom": 16, "band_gap_eV": 2.75, "magnetic_order": "none"}, "notes_on_the_results": {"notes": ["Spin–orbit coupling doesn't change the gap in r²SCAN on this structure, and so is taken not to change HSE06's."]}, "run_times": {"this_property": ["HSE06 single point with band energies (24 atoms, 24 k-points, bands at 4 k-points): 37 s on 32 vCPUs (Intel Xeon).", "r²SCAN+SOC single point with band energies (24 atoms, 20 k-points, with a search for the band edges over many further k-points): 46 s on 16 vCPUs (Intel Xeon).", "Together these used 32 vCPU-minutes.", "Of these, the runs added for a study of the band edges with spin–orbit coupling (methods run: r²SCAN+SOC) used 12 vCPU-minutes.", "A calculation may also rest on runs that weren't added for it."]}}